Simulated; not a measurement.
{"formula": "V5(PO4)2(P2O7)2", "space_group": "P2_1/c", "property": "orbital make-up of the electronic states", "method": {"name": "r²SCAN+U (U = 1 eV on V), with Löwdin's projections of the states", "program": "our DFT code", "known_error": "In our tests on eleven compounds of Cr to Ni, VASP's U, which acts on other orbitals than our DFT code's, gave the d states 1 to 9 points more of the valence edge, in one made the lowest empty state another band's, and moved the d states' centre up by up to 0.4 eV and the anion's p down by up to 0.6 in the five where those were compared, while another choice of orbitals often changes a share by 10 to 60% of itself."}, "notes": ["Our DFT code projects the states on free atoms' orbitals, made orthogonal by Löwdin's method, and our own script averages over energy, so counts and shares are approximate.", "A shell's centre is the mean energy of the middle 80% of its filled states, over all its element's atoms, and its marks are the means around their 10% and 90% points. Its count includes its share of the bonds, so a formally empty shell has one too.", "What a shell has below the lowest energy that is counted, as in the 2s bands of N, O and F, is left out, so its count can be short.", "Energies are from the Fermi level, and states are counted down to −12 eV. A shell may have gaps between its marks, so its centre is a mean and needn't be a level. Weight in a distant band can pull a mark far out, and the centre too.", "The U lowers the filled states of the shell that it acts on and raises the empty ones, so these figures depend on its size.", "Densities of states are of both spins, and are converged to about 5%, except beside narrow peaks and in dips. Those at the Fermi level are averaged over about 0.1 eV, so beside a steep edge they take in its tail.", "The rest of the states lies in shells that aren't named, such as most elements' outer s, or in no orbital, as between the atoms. Most metals' empty p shells aren't projected on, so their neighbours' counts and shares take in part of that weight.", "The remaining notes are on the crystal's structure and ground state.", "r²SCAN+U can choose the wrong magnetic order, or give one to a crystal that really has none."], "caution": "The crystal's structure or ground state is in some doubt; see the notes after the results.", "values": {"filled_shells": {"V 3d": {"electrons_per_atom": 3.1, "centre_eV": -2.9, "lower_mark_eV": -7.7, "upper_mark_eV": -0.8}, "P 3p": {"electrons_per_atom": 1.0, "centre_eV": -7.85, "lower_mark_eV": -9.2, "upper_mark_eV": -4.8}, "O 2p": {"electrons_per_atom": 4.9, "centre_eV": -5.64, "lower_mark_eV": -8.9, "upper_mark_eV": -3.4}}, "states_at_the_fermi_level_per_eV_per_atom": 0.26, "mean_states_per_eV_per_atom_in_ranges_from_the_fermi_level": {"−1.5 to 0 eV": 0.2, "−0.3 to 0 eV": 0.1, "0 to 0.3 eV": 0.1, "0 to 1.5 eV": 0.081}, "shares_at_the_fermi_level_percent": {"V 3d": 87, "O 2p": 10, "P 3p": 1, "the rest": 1}, "states_at_the_fermi_level_per_eV_per_atom_of_its_element": {"V 3d": 1.47, "P 3p": 0.013, "O 2p": 0.04}}, "structure": {"cell": {"a": 12.627, "b": 6.59, "c": 10.408, "beta": 104.04}, "sites": [["V", "2a", 0, 0, 0], ["V", "4e", 0.1374, 0.2545, 0.2869], ["V", "4e", 0.3329, 0.0083, 0.805], ["P", "4e", 0.0869, 0.7352, 0.7786], ["P", "4e", 0.2592, 0.1136, 0.0747], ["P", "4e", 0.4188, 0.6967, 0.5967], ["O", "4e", 0.0012, 0.2053, 0.858], ["O", "4e", 0.0033, 0.714, 0.3639], ["O", "4e", 0.1489, 0.5431, 0.8233], ["O", "4e", 0.1609, 0.5825, 0.2724], ["O", "4e", 0.1641, 0.5296, 0.5542], ["O", "4e", 0.2456, 0.2168, 0.6701], ["O", "4e", 0.2738, 0.1923, 0.9409], ["O", "4e", 0.3689, 0.4925, 0.646], ["O", "4e", 0.3704, 0.6303, 0.1591], ["O", "4e", 0.3842, 0.6983, 0.4472], ["O", "4e", 0.4593, 0.1764, 0.8475]], "relaxed_in": "r²SCAN+U (U = 1 eV on V)", "starting_structure": "a calculated one from the Materials Project"}, "ground_state": {"method": "r²SCAN+U", "program": "our DFT code", "energy_above_hull_meV_per_atom": 31, "magnetic_order": "ferrimagnetic", "kind_of_order_is_decided_in_this_method": false}, "notes_on_the_results": {"notes": ["Within 1.5 eV of the Fermi level the density of states, per eV and atom and averaged over about 0.1 eV, is highest (0.59) at −1.35 eV. It stays above half of that from −1.53 to −0.98 eV, which reaches beyond those 1.5 eV. Within 1.5 eV of the Fermi level it is lowest (0.000) at +1.20 eV.", "The remaining notes are on the crystal's structure and ground state.", "The magnetic order is undecided, since the lowest states are too close to rank with confidence.", "The electrons with a U may settle in several states, and this is the lowest that a search found in this cell.", "The ground state's Fermi level lies about 0.1 eV above a gap of about 0.8 eV, with 2 electrons between them for every 66 atoms, and about 0.6 eV below a gap of about 1.1 eV, with 8 holes between them for every 66 atoms.", "The crystal comes out as a metal with its U, which suits insulators: a U favours moments, and an order of charges or orbitals that would open a gap can be missed."]}, "run_times": {"this_property": ["Our DFT code, r²SCAN+U single point with density of states (66 atoms, 72 k-points, 420-point k-mesh for the density of states, spin-polarised): 13 min on 16 vCPUs (AMD EPYC)."]}}